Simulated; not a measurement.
{"formula": "La2MoC2", "space_group": "P4_2/mnm", "property": "electric field gradients and quadrupole couplings", "method": {"name": "r²SCAN", "program": "dft", "known_error": "In our tests on 74 crystals, 83 quadrupole couplings of various elements lay typically 10% from the measured ones, and within 25% four times in five, though small ones can be far off."}, "notes": ["The gradients are for atoms at rest. Vzz is the tensor's principal value of largest size. A coupling is the size of eQVzz/h, for the isotope's tabulated quadrupole moment Q (Stone, IAEA, INDC(NDS)-0833, 2021). A site's number counts its element's sites in the structure's order."], "caution": "Some of these results are doubtful; see the notes after them.", "structure": {"cell": {"a": 5.834, "c": 10.709}, "sites": [["La", "8j", 0.1933, 0.1933, 0.3447], ["Mo", "4f", 0.1756, 0.1756, 0], ["C", "4c", 0, 0.5, 0], ["C", "4e", 0, 0, 0.138]], "relaxed_in": "r²SCAN", "starting_structure": "a guess, made by putting other elements into another crystal's structure, and relaxing or resizing it with learned potentials"}, "values": {"sites": {"La": {"Vzz_1e21_V_per_m2": -18.0, "asymmetry": 0.52, "Vzz_axis": "at 37° to its shortest bond (to C)", "isotope": "139La", "quadrupole_coupling_size_MHz": 89.7, "highest_NQR_line_MHz": 18.7}, "Mo": {"Vzz_1e21_V_per_m2": -8.56, "asymmetry": 0.71, "isotope": "95Mo", "quadrupole_coupling_size_MHz": 4.55, "highest_NQR_line_MHz": 1.26}, "C1": {"Vzz_1e21_V_per_m2": -2.54, "asymmetry": 0.6}, "C2": {"Vzz_1e21_V_per_m2": -0.44, "asymmetry": 0.58}}}, "ground_state": {"method": "r²SCAN", "program": "dft", "energy_above_hull_meV_per_atom": 0, "magnetic_order": "none"}, "notes_on_the_results": {"notes": ["At Mo, C1 and C2, a coarser mesh of k-points may change the gradient by up to a quarter, or by 0.04 × 10²¹ V/m² where it is small."]}, "run_times": {"this_property": ["r²SCAN single point with electric field gradients, 2 runs (20 atoms): 12 s (294 k-points) and 16 s (512 k-points) on 16 vCPUs (AMD EPYC)."]}}